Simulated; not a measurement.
{"formula": "NbV5Ru6", "space_group": "Cmmm", "property": "electric field gradients and quadrupole couplings", "method": {"name": "r²SCAN", "program": "dft", "known_error": "In our tests on 74 crystals, none a known magnet or with a U, 83 quadrupole couplings lay typically 10% from the measured ones, but small ones can be far off, and in four salts with nearly degenerate d orbitals Fe's Mössbauer splittings were mostly 1.6 to 3 times too large."}, "notes": ["The gradients are those of the magnetic state, whose order, uneven filling of the orbitals or slight distortion can give a site a gradient or an asymmetry that the structure's symmetry forbids.", "The remaining notes are on the crystal's structure and ground state.", "r²SCAN can give a metal moments that are too large, or that the real one lacks, and can choose the wrong order."], "caution": "Some of these results are doubtful; see the notes after them.", "structure": {"cell": {"a": 4.27, "b": 12.798, "c": 6.104}, "sites": [["Nb", "2a", 0, 0, 0], ["V", "2d", 0, 0, 0.5], ["V", "4i", 0, 0.328, 0], ["V", "4j", 0, 0.3332, 0.5], ["Ru", "4l", 0, 0.5, 0.2617], ["Ru", "8n", 0, 0.1674, 0.2611]], "relaxed_in": "r²SCAN", "starting_structure": "a calculated one from the Alexandria database"}, "values": {"sites": null}, "ground_state": {"method": "r²SCAN", "program": "dft", "energy_above_hull_meV_per_atom": 44, "magnetic_order": "ferromagnetic"}, "notes_on_the_results": {"notes": ["The gradients are for atoms at rest. Vzz is the tensor's principal value of largest size, in 10²¹ V/m², and η its asymmetry. C_Q is the size of eQVzz/h, for ⁹³Nb, which has spin 9/2 and Q = −320 mb (Stone, IAEA, INDC(NDS)-0833, 2021). A site's number counts its element's sites in the structure's order. None is given as a value, since a gradient at Nb didn't settle.", "The gradient at Nb didn't settle, since its Vzz of about +0.23 changes by 0.10 on a coarser mesh of k-points.", "Vzz at other sites: V1 −0.52 (with η = 0.86, so of unsure sign), V2 +0.65, V3 +0.49, Ru1 +1.19, Ru2 +0.85.", "At another element's site that isn't called unsure, a coarser mesh of k-points may change the gradient by up to a quarter, or by 0.04 × 10²¹ V/m² where it is small."]}, "run_times": {"this_property": ["r²SCAN single point with electric field gradients, 2 runs (12 atoms, spin-polarised): 36 s (540 k-points) and 76 s (1,050 k-points) on 16 vCPUs (Intel Xeon)."]}}